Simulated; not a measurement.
{"formula": "Li4PtRhO6", "space_group": "C2", "property": "orbital make-up of the electronic states", "method": {"name": "r²SCAN, with Löwdin's projections of the states", "program": "our DFT code", "known_error": "In our tests on 61 crystals, our DFT code and VASP agreed within 0.05 eV on a centre and 1 point on a share nine times in ten, but another choice of orbitals often changes a share by 10 to 60% of itself, and typically moves a centre by 0.1 eV, or by 0.3 for an early metal's d and 0.7 for a metal's p."}, "notes": ["Our DFT code projects the states on free atoms' orbitals, made orthogonal by Löwdin's method, and our own script averages over energy, so counts and shares are approximate.", "A shell's centre is the mean energy of the middle 80% of its filled states, over all its element's atoms, and its marks are the means around their 10% and 90% points. Its count includes its share of the bonds, so a formally empty shell has one too.", "What a shell has below the lowest energy that is counted, as in the 2s bands of N, O and F, is left out, so its count can be short.", "Energies are from the valence-band top, and states are counted down to −12 eV. A shell may have gaps between its marks, so its centre is a mean and needn't be a level. Weight in a distant band can pull a mark far out, and the centre too.", "The shares of the highest filled and the lowest empty state are means over any states that are degenerate with them. Those within 0.3 eV can differ, since a flatter band nearby can outweigh that state.", "The rest of the states lies in shells that aren't named, such as most elements' outer s, or in no orbital, as between the atoms. Most metals' empty p shells aren't projected on, so their neighbours' counts and shares take in part of that weight.", "These states are calculated without spin–orbit coupling, which would split Pt 5d.", "The remaining notes are on the crystal's structure and ground state.", "The magnetic orders were compared without spin–orbit coupling, which is strong on Rh, and can change which is lowest.", "r²SCAN can choose the wrong magnetic order, or give one to a crystal that really has none."], "caution": "The crystal's structure or ground state is in some doubt; see the notes after the results.", "structure": {"cell": {"a": 5.189, "b": 8.804, "c": 5.091, "beta": 110.08}, "sites": [["Li", "2a", 0, 0, 0], ["Li", "2a", 0, 0.3181, 0], ["Li", "2a", 0, 0.647, 0], ["Li", "2b", 0, 0.1508, 0.5], ["Pt", "2b", 0, 0.8211, 0.5], ["Rh", "2b", 0, 0.4867, 0.5], ["O", "4c", 0.2363, 0.6534, 0.7397], ["O", "4c", 0.2492, 0.4816, 0.2642], ["O", "4c", 0.2492, 0.8313, 0.2715]], "relaxed_in": "r²SCAN", "starting_structure": "a calculated one from the Open Quantum Materials Database"}, "values": {"filled_shells": {"Pt 5d": {"electrons_per_atom": 7.6, "centre_eV": -4.03, "lower_mark_eV": -6.6, "upper_mark_eV": -0.6}, "Rh 4d": {"electrons_per_atom": 7.0, "centre_eV": -3.21, "lower_mark_eV": -6.5, "upper_mark_eV": -0.3}, "O 2p": {"electrons_per_atom": 5.0, "centre_eV": -3.61, "lower_mark_eV": -6.4, "upper_mark_eV": -0.9}}, "shares_within_0.3_eV_of_the_valence_band_top_percent": {"O 2p": 45, "Rh 4d": 39, "Pt 5d": 13, "the rest": 3}, "shares_within_0.3_eV_of_the_conduction_band_bottom_percent": {"Rh 4d": 55, "O 2p": 36, "Pt 5d": 7, "the rest": 3}, "shares_of_the_highest_filled_state_percent": {"O 2p": 56, "Rh 4d": 33, "Pt 5d": 9, "the rest": 2}, "shares_of_the_lowest_empty_state_percent": {"Rh 4d": 57, "O 2p": 34, "Pt 5d": 6, "the rest": 3}}, "ground_state": {"method": "r²SCAN", "program": "our DFT code", "energy_above_hull_meV_per_atom": 9, "magnetic_order": "antiferromagnetic"}, "notes_on_the_results": {"notes": ["The remaining notes are on the crystal's structure and ground state.", "Without a U, the gap in r²SCAN of a compound with moments on an open d shell can be several times too narrow."]}, "run_times": {"this_property": ["Our DFT code, r²SCAN single point with density of states (24 atoms, 147 k-points, 1,014-point k-mesh for the density of states, spin-polarised): 1.9 min on 16 vCPUs (Intel Xeon)."]}}